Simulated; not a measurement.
{"formula": "Y2CoZn", "space_group": "P2_1/m", "property": "orbital make-up of the electronic states", "method": {"name": "r²SCAN, with Löwdin's projections of the states", "program": "our DFT code", "known_error": "In our tests on 61 crystals, our DFT code and VASP agreed within 0.05 eV on a centre and 1 point on a share nine times in ten, but another choice of orbitals often changes a share by 10 to 60% of itself, and typically moves a centre by 0.1 eV, or by 0.3 for an early metal's d and 0.7 for a metal's p."}, "notes": ["Our DFT code projects the states on free atoms' orbitals, made orthogonal by Löwdin's method, and our own script averages over energy, so counts and shares are approximate.", "A shell's centre is the mean energy of the middle 80% of its filled states, over all its element's atoms, and its marks are the means around their 10% and 90% points. Its count includes its share of the bonds, so a formally empty shell has one too.", "In our tests against measurement (in arXiv:1505.05245 and arXiv:2007.11150), r²SCAN put the d states of Zn and Cd 1.6 to 3.2 eV too high.", "Energies are from the Fermi level, and states are counted down to −12 eV, or −17 for Y 4d and Zn 3d. A shell may have gaps between its marks, so its centre is a mean and needn't be a level. Weight in a distant band can pull a mark far out, and the centre too.", "Densities of states are of both spins, and are converged to about 5%, except beside narrow peaks and in dips. Those at the Fermi level are averaged over about 0.1 eV, so beside a steep edge they take in its tail.", "The rest of the states lies in shells that aren't named, such as most elements' outer s, or in no orbital, as between the atoms. Most metals' empty p shells aren't projected on, so their neighbours' counts and shares take in part of that weight.", "The d shell of Y is wide enough to take in part of the neighbours' states, so its weight in the filled states and at the Fermi level can be too high.", "The remaining notes are on the crystal's structure and ground state.", "r²SCAN puts the magnetic metals Cr, Fe and Co too low in energy beside many of their compounds, so one that has been made can seem unstable, most of all where that element is among its competing phases.", "r²SCAN can give a metal moments that are too large, or that the real one lacks, and can choose the wrong order."], "caution": "The crystal's structure or ground state is in some doubt; see the notes after the results.", "values": {"filled_shells": {"Y 4d": {"electrons_per_atom": 2.2, "centre_eV": -1.64, "lower_mark_eV": -4.2, "upper_mark_eV": -0.3}, "Co 3d": {"electrons_per_atom": 7.9, "centre_eV": -1.78, "lower_mark_eV": -2.6, "upper_mark_eV": -0.7}, "Zn 3d": {"electrons_per_atom": 9.9, "centre_eV": -7.4, "lower_mark_eV": -7.5, "upper_mark_eV": -7.3}}, "states_at_the_fermi_level_per_eV_per_atom": 0.72, "mean_states_per_eV_per_atom_in_ranges_from_the_fermi_level": {"−1.5 to 0 eV": 1.09, "−0.3 to 0 eV": 0.76, "0 to 0.3 eV": 1.02, "0 to 1.5 eV": 1.03}, "shares_at_the_fermi_level_percent": {"Y 4d": 52, "Co 3d": 26, "the rest": 22}, "states_at_the_fermi_level_per_eV_per_atom_of_its_element": {"Y 4d": 0.75, "Co 3d": 0.75, "Zn 3d": 0.013}}, "structure": {"cell": {"a": 5.833, "b": 4.079, "c": 7.892, "beta": 110.7}, "sites": [["Y", "2e", 0.2111, 0.25, 0.4387], ["Y", "2e", 0.2213, 0.25, 0.9178], ["Co", "2e", 0.6274, 0.25, 0.2812], ["Zn", "2e", 0.6412, 0.25, 0.7834]], "relaxed_in": "r²SCAN", "starting_structure": "a calculated one from the Alexandria database"}, "ground_state": {"method": "r²SCAN", "program": "our DFT code", "energy_above_hull_meV_per_atom": 82, "magnetic_order": "antiferromagnetic"}, "notes_on_the_results": {"notes": ["Within 1.5 eV of the Fermi level the density of states, per eV and atom and averaged over about 0.1 eV, is highest (1.79) at −1.10 eV. It stays above half of that from −1.73 to −0.73 eV, which reaches beyond those 1.5 eV. Within 1.5 eV of the Fermi level it is lowest (0.63) at −0.60 eV.", "The remaining notes are on the crystal's structure and ground state.", "Another structure of this formula, one built by analogy in space group Fm-3m, lies 58 meV per atom below the crystal."]}, "run_times": {"this_property": ["Our DFT code, r²SCAN single point with density of states (8 atoms, 315 k-points, 1,728-point k-mesh for the density of states, spin-polarised): 3.3 min on 16 vCPUs (Intel Xeon)."]}}